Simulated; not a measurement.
{"material": "amorphous SiO₂/largely crystalline HfO₂ with an oxide layer of 50% La and 50% Mo", "family": "dipole layers between amorphous silica and largely crystalline hafnia", "design": {"dopant": "La", "codopant": "Mo", "share": 50}, "added_cations_1e14_per_cm2": {"La": 3.63, "Mo": 3.63}, "method": "Learned potentials made this structure. NEP89 quenched the two films, and PET-MAD relaxed them, and then, with every mass set to 25 u, melted the middle of the stack at 5000 K, held it at 3200 K for 4.5 ps, cooled it to 1400 K in 9 ps and then to 100 K, and relaxed it. r²SCAN at 500 eV (PAW, Γ point, dipole correction) then relaxed it for up to 12 steps, towards 0.12 eV/Å. Atoms tagged 0 stayed where the potentials put them, and those tagged 2 moved as one body. The undoped stacks' and crystalline oxides' values were calculated beforehand in the DFT code, with the same PAW files. A threshold shift is the vacuum step of a blank, which is the same stack with a layer of HfO₂, less this stack's.", "check_against_measurements": "This method missed its check: for six elements, differences between mean shifts were 0.32 V off, where 0.25 was allowed and predicting no change gives 0.44. That supports a large change's direction, and not its size. The other quantities are unchecked. No measured shift was compared for Mo.", "limits": "There is no silicon channel, gate metal or fixed charge, and the layer was put at the interface by hand. The potentials have no explicit long-range electrostatics. PET-MAD's energies favour large dipoles more than r²SCAN's do, so it probably exaggerates differences between layers. The slab's free faces can set its gap. The melt's height is fixed by an assumed volume for each oxide, which the added thickness mostly repeats.", "note": "This is one small glass. Its step scatters from glass to glass by 0.6 to 1.2 V, depending on the layer, so only the mean of many is a prediction. A state's shares are as the DFT code divides it among the atoms, and another division would give other shares.", "zero_of_the_shifts": "The blank only adds HfO₂ to HfO₂, which should shift nothing, yet its vacuum step lies 0.26 ± 0.05 V from that of the stack with no layer, for an unknown cause. So the zero of these shifts is unsure by about that much, and those from the blank were mostly more negative than the measured ones.", "threshold_shift_of_all_cells_V": {"mean": -0.446, "standard_error": 0.066, "cells": 127, "mean_from_the_stack_with_no_layer": -0.179}, "r2SCAN": {"vacuum_step_hafnia_less_silica_eV": -0.368, "slab_gap_eV": 2.592, "highest_filled_state_shares": {"O": 0.95, "Si": 0.0, "Hf": 0.05, "Mo": 0.0, "La": 0.0}, "lowest_empty_state_shares": {"O": 0.37, "Si": 0.0, "Hf": 0.01, "Mo": 0.58, "La": 0.03}, "threshold_shift_V": -0.598, "largest_force_left_eV_per_angstrom": 0.115, "dopants": {"La": {"effective_coordination_number": 5.36, "oxygen_bond_angstrom": 2.429, "share_of_its_oxygens_on_Si": 0.25, "share_of_its_oxygens_on_Hf": 0.3}, "Mo": {"effective_coordination_number": 4.32, "oxygen_bond_angstrom": 1.812, "share_of_its_oxygens_on_Si": 0.06, "share_of_its_oxygens_on_Hf": 0.29}}, "Si_O_Si_bridges": 46, "oxygens_on_one_Si": 4, "O_O_bonds": 0}, "HSE06_on_that_structure": {"vacuum_step_hafnia_less_silica_eV": -0.4, "slab_gap_eV": 3.654}, "structure_from_the_learned_potentials": {"cell_angstrom": [10.5, 10.5, 30.0], "elements": "O Si Si Si O O O Si O O O O O O O Si O O Si Si O O Si O O Si O O Si O Si O Si O Si O O O Si O O O O O Si Si O O O Si O O O O Si O O Si O O O O O Si O Si O Si Si Si O O O O Hf O O O Hf Hf O Hf O Hf Hf O O Hf O O O O Hf O O O O Hf Hf O O O Hf O O Hf O O O O Hf O Hf Hf O O Hf Hf Hf O O O O O O O O O Hf O O Hf Hf Hf Hf O O O O Hf O O O O Mo O O O La Mo O O O O O La La O Mo O O La O O O O O O O Mo", "tags": "00010101100101010011101101110001011110000001000010010101011110101100010112121211111222221212111212222222112122211212121121221211112122121122211111111111111111111111111111", "positions_angstrom": [[7.743, 0.365, 5.48], [9.655, 6.299, 8.099], [7.18, 1.645, 6.355], [8.379, 6.851, 10.965], [1.966, 5.513, 5.682], [2.968, 3.852, 9.726], [10.245, 7.582, 7.314], [2.376, 9.427, 10.226], [1.871, 0.382, 10.764], [6.762, 8.245, 5.286], [7.498, 1.3, 7.933], [9.839, 0.042, 10.102], [8.402, 5.485, 7.449], [4.964, 10.048, 13.12], [0.429, 5.288, 8.021], [10.064, 0.444, 13.48], [3.124, 0.401, 6.707], [3.268, 7.054, 7.445], [1.292, 8.344, 12.606], [3.743, 3.617, 11.144], [6.857, 6.297, 10.777], [9.973, 4.476, 5.729], [5.269, 6.336, 11.032], [5.065, 7.457, 12.228], [5.882, 6.712, 7.273], [10.195, 5.648, 13.112], [8.547, 8.426, 11.318], [7.269, 10.239, 10.071], [1.796, 0.036, 7.577], [5.55, 1.588, 6.156], [4.544, 6.226, 8.031], [1.411, 8.348, 10.976], [3.195, 3.532, 8.123], [9.233, 6.616, 9.617], [0.937, 2.956, 12.108], [0.4, 1.817, 13.125], [0.395, 4.43, 12.332], [1.057, 1.199, 8.471], [6.973, 10.341, 8.482], [4.412, 6.795, 5.147], [4.245, 4.676, 7.649], [9.366, 8.758, 5.295], [4.045, 2.17, 8.232], [4.405, 5.083, 11.651], [7.913, 9.271, 5.875], [8.308, 4.665, 6.051], [7.144, 5.593, 5.248], [2.264, 9.379, 8.622], [4.9, 2.549, 11.401], [2.872, 6.86, 5.867], [5.365, 10.351, 8.124], [4.606, 6.599, 9.595], [7.734, 9.245, 7.524], [3.88, 9.245, 10.78], [6.051, 6.814, 5.662], [9.704, 0.558, 15.032], [7.751, 3.126, 6.025], [8.596, 10.012, 11.01], [0.475, 9.611, 13.169], [1.906, 5.868, 15.361], [6.2, 9.31, 19.204], [1.903, 3.441, 7.111], [8.895, 6.037, 12.245], [0.908, 4.65, 6.588], [0.711, 6.932, 13.069], [4.252, 8.9, 12.32], [0.64, 10.018, 6.606], [0.274, 8.526, 6.114], [4.538, 0.976, 7.274], [0.597, 1.06, 10.0], [1.712, 7.989, 5.477], [8.756, 0.3, 12.441], [3.563, 0.41, 20.766], [2.198, 5.786, 23.032], [9.9, 2.338, 20.709], [10.171, 2.291, 22.826], [8.311, 0.566, 17.375], [2.199, 9.287, 23.035], [4.786, 2.236, 20.676], [4.644, 5.805, 20.664], [6.049, 5.862, 19.244], [9.882, 5.766, 20.76], [0.864, 9.391, 19.185], [3.664, 9.286, 24.432], [6.329, 0.543, 23.331], [7.444, 2.294, 23.033], [4.916, 5.792, 22.848], [6.329, 7.541, 23.331], [8.7, 2.548, 19.005], [4.959, 0.54, 24.805], [8.529, 5.841, 19.203], [7.774, 4.043, 24.849], [9.951, 9.256, 20.691], [6.054, 4.023, 21.121], [0.809, 3.99, 21.204], [7.441, 9.292, 23.036], [2.033, 9.325, 15.82], [3.664, 2.285, 24.433], [8.921, 2.291, 24.413], [10.213, 7.541, 24.78], [7.773, 0.544, 24.848], [10.17, 5.79, 22.825], [3.663, 5.786, 24.43], [4.916, 9.291, 22.849], [0.824, 7.572, 21.095], [2.01, 0.612, 19.506], [2.516, 7.535, 24.849], [8.808, 0.515, 20.656], [2.516, 4.036, 24.848], [4.96, 7.537, 24.806], [1.084, 0.536, 23.313], [7.251, 3.988, 17.294], [1.991, 7.389, 19.366], [1.084, 4.036, 23.311], [0.844, 2.296, 19.311], [2.516, 0.536, 24.853], [7.344, 4.102, 19.462], [8.921, 5.79, 24.413], [2.095, 4.038, 19.524], [3.566, 3.99, 20.908], [10.214, 4.038, 24.781], [8.767, 7.556, 21.086], [10.212, 0.541, 24.781], [4.96, 4.04, 24.807], [6.075, 7.563, 21.203], [4.917, 2.293, 22.85], [6.06, 0.536, 21.202], [4.446, 8.07, 16.033], [4.836, 9.307, 20.724], [4.747, 3.133, 16.907], [2.199, 2.285, 23.035], [7.386, 7.504, 19.605], [1.084, 7.537, 23.311], [8.92, 9.29, 24.413], [7.449, 0.559, 19.164], [7.443, 5.791, 23.034], [0.818, 5.674, 19.39], [8.751, 4.05, 21.005], [7.774, 7.54, 24.847], [6.329, 4.042, 23.331], [10.169, 9.291, 22.826], [4.4, 0.436, 16.439], [0.794, 0.531, 21.185], [10.165, 4.813, 17.099], [6.008, 4.037, 15.897], [2.89, 2.178, 15.114], [5.951, 5.794, 15.751], [9.654, 7.494, 15.802], [4.943, 1.805, 13.517], [3.527, 9.405, 16.697], [3.573, 7.668, 20.719], [6.191, 2.215, 19.229], [1.934, 0.866, 17.383], [3.315, 9.147, 18.531], [7.041, 2.887, 14.929], [3.948, 6.24, 14.444], [9.033, 2.572, 16.52], [0.379, 2.508, 10.644], [0.304, 6.152, 16.192], [9.899, 5.187, 14.604], [3.258, 5.756, 19.112], [10.134, 9.442, 16.921], [3.396, 2.237, 19.041], [2.568, 3.122, 12.202], [2.086, 3.673, 17.304], [4.723, 4.025, 14.448], [2.873, 8.38, 13.116], [1.096, 7.308, 17.459], [8.752, 8.952, 18.964], [3.025, 2.27, 16.836]]}, "structure_after_r2SCAN": {"cell_angstrom": [10.5, 10.5, 30.0], "elements": "O Si Si Si O O O Si O O O O O O O Si O O Si Si O O Si O O Si O O Si O Si O Si O Si O O O Si O O O O O Si Si O O O Si O O O O Si O O Si O O O O O Si O Si O Si Si Si O O O O Hf O O O Hf Hf O Hf O Hf Hf O O Hf O O O O Hf O O O O Hf Hf O O O Hf O O Hf O O O O Hf O Hf Hf O O Hf Hf Hf O O O O O O O O O Hf O O Hf Hf Hf Hf O O O O Hf O O O O Mo O O O La Mo O O O O O La La O Mo O O La O O O O O O O Mo", "tags": "00010101100101010011101101110001011110000001000010010101011110101100010112121211111222221212111212222222112122211212121121221211112122121122211111111111111111111111111111", "positions_angstrom": [[7.743, 0.365, 5.48], [9.655, 6.299, 8.099], [7.18, 1.645, 6.355], [8.32, 6.829, 10.928], [1.966, 5.513, 5.682], [2.934, 3.822, 9.715], [10.245, 7.582, 7.314], [2.333, 9.374, 10.23], [1.844, 0.337, 10.763], [6.762, 8.245, 5.286], [7.498, 1.3, 7.933], [9.83, -0.028, 10.061], [8.402, 5.485, 7.449], [4.869, 9.89, 13.156], [0.429, 5.288, 8.021], [10.028, 0.408, 13.452], [3.124, 0.401, 6.707], [3.268, 7.054, 7.445], [1.199, 8.278, 12.57], [3.705, 3.523, 11.125], [6.801, 6.299, 10.69], [9.973, 4.476, 5.729], [5.227, 6.26, 11.015], [4.99, 7.332, 12.235], [5.882, 6.712, 7.273], [10.08, 5.577, 13.046], [8.5, 8.392, 11.324], [7.26, 10.223, 10.063], [1.796, 0.036, 7.577], [5.55, 1.588, 6.156], [4.544, 6.226, 8.031], [1.337, 8.296, 10.936], [3.195, 3.532, 8.123], [9.216, 6.629, 9.601], [0.876, 2.926, 12.087], [0.342, 1.799, 13.122], [0.353, 4.417, 12.247], [1.057, 1.199, 8.471], [6.973, 10.341, 8.482], [4.412, 6.795, 5.147], [4.245, 4.676, 7.649], [9.366, 8.758, 5.295], [4.045, 2.17, 8.232], [4.429, 4.963, 11.613], [7.913, 9.271, 5.875], [8.308, 4.665, 6.051], [7.144, 5.593, 5.248], [2.264, 9.379, 8.622], [4.803, 2.402, 11.366], [2.872, 6.86, 5.867], [5.365, 10.351, 8.124], [4.54, 6.565, 9.597], [7.734, 9.245, 7.524], [3.822, 9.147, 10.797], [6.051, 6.814, 5.662], [9.637, 0.451, 14.998], [7.751, 3.126, 6.025], [8.587, 9.972, 10.991], [0.443, 9.593, 13.097], [1.738, 5.622, 15.258], [6.032, 9.02, 19.152], [1.903, 3.441, 7.111], [8.779, 5.942, 12.172], [0.908, 4.65, 6.588], [0.53, 6.912, 13.044], [4.164, 8.759, 12.337], [0.64, 10.018, 6.606], [0.274, 8.526, 6.114], [4.538, 0.976, 7.274], [0.575, 1.012, 9.99], [1.712, 7.989, 5.477], [8.73, 0.283, 12.401], [3.402, 0.104, 20.683], [2.025, 5.491, 22.977], [9.739, 2.048, 20.656], [9.998, 1.996, 22.77], [8.139, 0.292, 17.324], [2.026, 8.992, 22.98], [4.618, 1.946, 20.616], [4.475, 5.516, 20.606], [5.884, 5.569, 19.201], [9.723, 5.477, 20.705], [0.689, 9.113, 19.116], [3.492, 8.99, 24.377], [6.156, 0.248, 23.275], [7.271, 1.999, 22.978], [4.744, 5.497, 22.793], [6.156, 7.246, 23.275], [8.537, 2.269, 18.958], [4.787, 0.244, 24.75], [8.371, 5.551, 19.159], [7.602, 3.748, 24.794], [9.791, 8.968, 20.636], [5.88, 3.73, 21.071], [0.643, 3.698, 21.14], [7.269, 8.997, 22.98], [1.801, 9.083, 15.728], [3.492, 1.99, 24.377], [8.748, 1.996, 24.358], [10.041, 7.246, 24.724], [7.6, 0.249, 24.793], [9.997, 5.495, 22.77], [3.491, 5.491, 24.375], [4.743, 8.996, 22.794], [0.659, 7.287, 21.028], [1.848, 0.325, 19.436], [2.344, 7.24, 24.793], [8.649, 0.228, 20.595], [2.344, 3.741, 24.793], [4.787, 7.242, 24.75], [0.912, 0.241, 23.258], [7.074, 3.746, 17.277], [1.83, 7.101, 19.298], [0.912, 3.741, 23.255], [0.675, 2.003, 19.248], [2.343, 0.24, 24.798], [7.18, 3.815, 19.436], [8.748, 5.495, 24.357], [1.933, 3.748, 19.467], [3.397, 3.699, 20.853], [10.042, 3.742, 24.726], [8.6, 7.27, 21.039], [10.039, 0.246, 24.726], [4.787, 3.744, 24.751], [5.908, 7.268, 21.149], [4.744, 1.998, 22.794], [5.899, 0.244, 21.144], [4.227, 7.847, 15.906], [4.683, 9.017, 20.684], [4.574, 2.909, 16.854], [2.026, 1.99, 22.979], [7.23, 7.214, 19.561], [0.911, 7.242, 23.255], [8.748, 8.995, 24.358], [7.277, 0.258, 19.118], [7.271, 5.496, 22.978], [0.654, 5.389, 19.325], [8.586, 3.761, 20.967], [7.602, 7.245, 24.792], [6.156, 3.746, 23.276], [9.997, 8.996, 22.77], [4.207, 0.198, 16.346], [0.637, 0.24, 21.123], [10.009, 4.554, 16.995], [5.853, 3.82, 15.88], [2.724, 1.949, 15.053], [5.798, 5.572, 15.715], [9.48, 7.257, 15.775], [4.817, 1.646, 13.506], [3.31, 9.174, 16.59], [3.41, 7.394, 20.631], [6.028, 1.921, 19.179], [1.774, 0.595, 17.316], [3.116, 8.865, 18.405], [6.876, 2.687, 14.886], [3.805, 5.998, 14.395], [8.868, 2.326, 16.512], [0.317, 2.45, 10.633], [0.15, 5.909, 16.116], [9.742, 5.041, 14.496], [3.096, 5.466, 19.05], [9.952, 9.187, 16.869], [3.234, 1.955, 18.986], [2.505, 3.09, 12.177], [1.904, 3.392, 17.258], [4.551, 3.819, 14.417], [2.771, 8.232, 13.082], [0.952, 7.032, 17.386], [8.586, 8.67, 18.916], [2.863, 2.008, 16.774]]}, "run_times": ["melt and quench of 2 cells with the learned potential PET-MAD, 64 runs (170 atoms): 2,538 to 6,444 s each on 4 vCPUs (AMD EPYC, Intel Xeon).", "r²SCAN relaxation, 128 runs (170 atoms): 143 to 1,009 s each on 16 vCPUs (AMD EPYC, Intel Xeon).", "HSE06 single point, 4 runs (170 atoms): 505 to 1,265 s each on 16 vCPUs (AMD EPYC, Intel Xeon)."]}